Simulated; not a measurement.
{"material": "an amorphous solid of 12.0% As, 33.0% Ge, 55.0% Se by atoms", "nominal_atomic_percent": {"As": 12.0, "Ge": 33.0, "Se": 55.0}, "how_its_cells_were_made": "A learned potential (a NEP) cooled 6 melts of about 100 atoms (starting temperature 1200 K) at 0.7 K/ps, under 0.3 GPa, and another, PET-MAD, annealed them. VASP, in r²SCAN+rVV10 without spin, then relaxed each glass's atoms and volume at 0 K. The melts were cooled under a load, which was chosen to bring six trial glasses near their measured densities. So fast a quench leaves more disorder than a real glass has, and the composition may really crystallise or unmix.", "cell": "Number 2 of 6. One cell's values scatter about the glass's.", "atoms_in_the_cell": {"As": 12, "Ge": 33, "Se": 55}, "structure": {"method": "A learned potential's quench, last relaxed in r²SCAN+rVV10 by our DFT code.", "cubic_cell_side_angstrom": 14.147, "positions_angstrom": {"As": [[1.77, 10.85, 0.23], [6.83, 13.77, 13.93], [6.55, 9.48, 8.29], [0.26, 4.8, 9.79], [9.32, 12.74, 4.34], [13.16, 1.97, 11.13], [11.71, 3.44, 13.66], [3.01, 2.02, 13.13], [14.03, 0.81, 9.08], [4.16, 11.18, 0.67], [6.51, 2.93, 11.04], [7.31, 11.37, 12.04]], "Ge": [[8.09, 9.74, 3.12], [12.28, 7.96, 8.99], [1.26, 12.27, 2.16], [2.41, 7.86, 4.02], [7.64, 9.28, 13.21], [12.29, 3.81, 1.95], [12.05, 13.89, 11.5], [4.91, 8.86, 1.22], [8.51, 0.4, 5.82], [1.4, 2.25, 1.81], [12.24, 4.41, 8.61], [10.62, 3.35, 5.35], [8.28, 3.91, 5.67], [3.7, 4.03, 8.98], [0.7, 8.85, 10.63], [0.87, 8.52, 1.07], [9.95, 9.88, 6.84], [2.62, 13.8, 7.66], [8.05, 9.96, 10.18], [2.12, 10.98, 5.93], [4.9, 11.48, 12.41], [9.02, 0.9, 13.55], [12.48, 0.02, 0.93], [4.53, 2.46, 0.95], [3.62, 9.98, 10.76], [4.59, 3.72, 12.31], [9.83, 6.08, 3.61], [11.59, 6.92, 0.76], [3.03, 7.25, 7.14], [1.74, 0.44, 4.71], [9.9, 13.23, 8.41], [6.95, 5.61, 8.57], [11.05, 10.66, 2.08]], "Se": [[12.35, 9.13, 6.99], [11.24, 2.59, 9.77], [13.71, 2.41, 3.26], [10.74, 1.21, 6.32], [2.96, 12.4, 3.89], [6.32, 8.22, 3.05], [5.58, 4.48, 0.19], [3.42, 1.38, 6.27], [9.27, 3.3, 13.82], [9.67, 0.13, 11.36], [7.92, 7.58, 7.66], [3.43, 5.32, 10.94], [10.18, 8.96, 3.94], [0.57, 13.27, 6.55], [7.52, 13.55, 7.7], [5.93, 0.71, 1.69], [10.79, 6.18, 9.26], [4.9, 5.29, 7.28], [5.03, 8.31, 9.74], [2.41, 8.39, 12.18], [7.44, 5.64, 4.36], [2.08, 0.25, 9.91], [12.72, 12.49, 13.22], [5.05, 13.94, 12.25], [12.05, 5.68, 12.9], [3.26, 7.22, 1.82], [8.49, 10.6, 0.91], [5.2, 2.2, 9.18], [1.34, 3.62, 14.01], [0.53, 9.16, 3.5], [1.51, 3.72, 8.03], [12.83, 12.88, 9.49], [8.95, 8.17, 11.56], [5.82, 7.81, 13.44], [10.24, 3.24, 2.98], [8.36, 3.83, 8.03], [9.32, 6.57, 1.22], [7.33, 11.44, 4.59], [12.29, 9.19, 0.46], [1.91, 5.96, 5.3], [12.58, 4.41, 6.22], [10.86, 12.08, 6.13], [9.9, 13.9, 1.25], [13.11, 12.48, 2.82], [10.08, 10.84, 9.37], [7.14, 5.32, 10.9], [7.15, 2.02, 4.81], [4.0, 11.91, 7.37], [13.0, 6.02, 2.47], [1.73, 10.55, 9.38], [3.99, 8.91, 5.47], [1.59, 0.09, 0.8], [3.36, 2.91, 2.97], [0.43, 7.09, 8.85], [12.56, 9.08, 11.11]]}}, "density": {"method": "The volume that VASP's r²SCAN+rVV10 gave after the learned potential's quench.", "known_error": "It was about 4% under the measured density in 32 chalcogenide glasses and films.", "g_per_cm3": 4.48}, "thermal_conductivity": {"method": "Calculated by the harmonic theory of Allen and Feldman, in r²SCAN+rVV10 without spin, by our plane-wave PAW DFT code. That relaxed the cell's atoms again at its volume, to 0.003 eV/Å, and found its force constants by perturbation theory, at 300 eV and Γ. They were interpolated to 4×4×4 wavevectors, with the long-ranged forces of the Born charges. A mode's diffusivity sums its couplings to the others by the heat flux, and we gave that sum's delta function a Gaussian's standard deviation of 0.41 meV, which is four spacings of the lower half of the modes. The modes have Bose–Einstein statistics, and the structure is frozen at every temperature. Anharmonicity, the long free paths of sound waves, any electrons' heat and a film's interfaces are left out.", "known_error": "It usually reads low, and it failed its check on changes. For about 35 chalcogenide glasses and films at room temperature, it gave a median of about 0.75 of the measured value, and 0.6 to 1.15 for eight in ten. Most bulk selenides read about 0.7, as did Ge₂Sb₂Te₅, the best-measured film, while one laboratory's films and two Te-rich glasses mostly read high. It followed the changes among bulk Ge–Ga–Se glasses, but among like tellurides it did worse than assuming none. Other temperatures are unchecked, and many such glasses soften or crystallise below 600 K.", "at_300_k_w_per_m_k": 0.166, "along_x_y_and_z_at_300_k_w_per_m_k": [0.168, 0.167, 0.163], "by_temperature_w_per_m_k": {"100 K": 0.147, "150 K": 0.158, "200 K": 0.162, "250 K": 0.165, "300 K": 0.166, "400 K": 0.168, "500 K": 0.168, "600 K": 0.169}}, "dielectric_response": {"method": "Perturbation theory in r²SCAN+rVV10 by our DFT code, on one shifted k-point, with the ions' part from the harmonic modes at Γ. One soft mode can dominate that part in a cell.", "known_error": "These weren't checked against measurements, and defect levels in a quenched cell's gap can inflate them. In 99 chalcogenide cells the electronic constant was a median 6% above that of a method in VASP, and the static one 9%. In this cell, the program warned that the k-points may be too few for this response.", "electronic_dielectric_constant": 8.5, "static_dielectric_constant": 13.5, "mean_born_charges_e": {"As": 0.55, "Ge": 2.34, "Se": -1.52}}, "run_times": ["r²SCAN+rVV10 relaxation, perturbation theory with a field and Allen–Feldman sums in our DFT code (100 atoms): 1,008 s on 16 vCPUs (AMD EPYC)."]}